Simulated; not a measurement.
{"material": "β-Al₀.₅In₀.₂₅Ga₁.₂₅O₃/β-Al₀.₅Ga₁.₅O₃ on β-Ga₂O₃(010)", "family": "junctions of β-Ga₂O₃'s alloys", "design": {"substrate": "beta-Ga2O3", "face": "010", "first": "beta-Al0.5In0.25Ga1.25O3", "second": "beta-Al0.5Ga1.5O3"}, "junction": "β-Al₀.₅In₀.₂₅Ga₁.₂₅O₃/β-Al₀.₅Ga₁.₅O₃ on β-Ga₂O₃(010)", "structure": "β-gallia", "substrate": "β-Ga₂O₃", "face": "(010)", "method": {"program": "dft", "version": "0.2.0 for most permittivities and relaxations of superlattices", "settings": "PAW at 520 eV. Each layer is relaxed in r²SCAN as a strained bulk crystal. Its band edges are those of a dielectric-dependent hybrid, which is PBE0 with its share of exact exchange set once to the inverse of the layer's electronic permittivity in r²SCAN. r²SCAN adds the shifts from a finer k-mesh and from spin–orbit coupling. The potentials at the atoms of an r²SCAN superlattice line up the two layers, whose middles are held while the interfaces relax, and the barriers are the mean of its two interfaces'."}, "check_against_measurements": {"summary": "The barrier for electrons was compared with 10 measured junctions of β-(Al,Ga)₂O₃ on β-Ga₂O₃ (Bhuiyan et al., 2020, 2021 and 2023; Wakabayashi et al., 2018), each a valence offset from photoemission plus measured gaps, with up to 52% Al, which was rounded to eighths. Its mean error was 0.07 eV in a value and 0.12 eV in a change between two junctions, but nine of the ten come from one laboratory and are uncertain by 0.15 to 0.2 eV, and four are on (100), which isn't offered here since its calculated value depends by up to 0.2 eV on where the alloy's cell is cut. The barrier for holes, on which the type of alignment rests, failed its check, and the face's effect, alloys with In or more Al, other substrates and the gaps are unchecked.", "properties": {"barrier for electrons": {"bar": "met", "least_change_taken_as_resolved": "0.2 eV"}}, "failed": {"barrier for holes": "an error in a change of 0.133 eV, against a bar of 0.06 and 0.125 for predicting no change"}}, "warnings": "An alloy is one small ordered cell, the interfaces are undoped, and the atoms don't vibrate. Whether a layer could be grown, or would relax its strain, separate or take another structure, is untested.", "definitions": "The barrier for electrons is the second layer's conduction edge less the first's, and that for holes is the first's valence edge less the second's. Of the four methods, the last is the result, and the only one that the check against measurements speaks of. The substrate only sets the lattice in the plane. Strain is positive under tension, against a lattice that in an alloy is interpolated linearly between calculated ones.", "barriers_from_the_first_layer_into_the_second_eV": {"r²SCAN": {"electrons": 0.209, "holes": 0.017}, "HSE06": {"electrons": 0.226, "holes": 0.025}, "dielectric-dependent hybrid": {"electrons": 0.234, "holes": 0.035}, "that hybrid with spin–orbit coupling": {"electrons": 0.234, "holes": 0.034}}, "calculated_alignment": "between straddling and staggered, as one barrier is under 0.1 eV", "layers": [{"material": "β-Al₀.₅In₀.₂₅Ga₁.₂₅O₃", "is_an_ordered_model_of_an_alloy": true, "strains_along_the_cell_vectors_in_the_plane_percent": [-0.09, -0.57], "principal_strains_in_the_plane_percent": [-0.87, 0.04], "strain_along_the_growth_percent": 0.02, "mean_bonds_A": {"In–O": 2.13, "Ga–O": 1.994, "Al–O": 1.953, "Ga–O in tetrahedra": 1.843}, "electronic_permittivity_r2scan": 3.59, "share_of_exact_exchange": 0.279, "orbitals_of_the_edges_r2scan": {"valence": {"O 2p": 0.983, "Ga 3d": 0.01}, "conduction": {"O 2s": 0.295, "O 2p": 0.065, "In 5s": 0.134, "Ga 4s": 0.417, "Ga 4p": 0.007, "Al 3s": 0.076}}, "gap_eV": {"r²SCAN": 3.052, "HSE06": 4.154, "dielectric-dependent hybrid": 5.17, "that hybrid with spin–orbit coupling": 5.172}, "structure_before_relaxing_A": {"symbols": ["O", "O", "O", "O", "O", "O", "O", "O", "O", "O", "O", "O", "In", "Ga", "Al", "Al", "Ga", "Ga", "Ga", "Ga"], "cell": [[5.809, 0.0, 0.0], [-2.925066, 11.899769, 0.0], [0.0, 0.0, 3.061664]], "positions": [[0.156354, 1.963462, 0.0], [2.764431, 2.05866, 0.0], [0.04208, 5.902285, 0.0], [2.841854, 5.997484, 0.0], [0.119503, 9.841109, 0.0], [2.72758, 9.936307, 0.0], [4.304387, 0.047599, 1.530832], [1.582036, 3.891225, 1.530832], [4.190113, 3.986423, 1.530832], [-1.306179, 7.913346, 1.530832], [1.301898, 8.008545, 1.530832], [-1.420453, 11.85217, 1.530832], [2.990452, 4.045922, 0.0], [-0.106518, 7.853848, 0.0], [1.356015, 1.903963, 1.530832], [1.527919, 9.995806, 1.530832], [4.354899, 1.070979, 0.0], [-1.470965, 10.82879, 0.0], [-0.008432, 4.878905, 1.530832], [2.892366, 7.020864, 1.530832]]}, "structure_after_relaxing_A": {"symbols": ["O", "O", "O", "O", "O", "O", "O", "O", "O", "O", "O", "O", "In", "Ga", "Al", "Al", "Ga", "Ga", "Ga", "Ga"], "cell": [[5.809, 0.0, 0.0], [-2.925066, 11.899769, 0.0], [0.0, 0.0, 3.05456]], "positions": [[0.168385, 1.797324, 0.0], [2.676492, 1.885852, -0.0], [0.101921, 5.971237, 0.0], [2.877726, 6.171885, 0.0], [0.150433, 9.895926, 0.0], [2.669396, 9.965384, -0.0], [4.296772, -0.034279, 1.52728], [1.455451, 3.747541, 1.52728], [4.353559, 3.930125, 1.52728], [-1.253435, 7.993791, 1.52728], [1.32142, 8.135084, 1.52728], [-1.465268, 11.826203, 1.52728], [2.962208, 4.046652, -0.0], [-0.058073, 7.921743, 0.0], [1.294874, 1.770727, 1.52728], [1.508386, 10.041201, 1.52728], [4.322955, 0.992035, -0.0], [-1.496774, 10.805532, -0.0], [0.034747, 4.939457, 1.52728], [2.918167, 7.19427, 1.52728]]}}, {"material": "β-Al₀.₅Ga₁.₅O₃", "is_an_ordered_model_of_an_alloy": true, "strains_along_the_cell_vectors_in_the_plane_percent": [0.83, 0.92], "principal_strains_in_the_plane_percent": [0.82, 0.96], "strain_along_the_growth_percent": -0.83, "mean_bonds_A": {"Al–O": 1.945, "Ga–O": 1.995, "Ga–O in tetrahedra": 1.848}, "electronic_permittivity_r2scan": 3.57, "share_of_exact_exchange": 0.28, "orbitals_of_the_edges_r2scan": {"valence": {"O 2p": 0.983, "Ga 4p": 0.006, "Ga 3d": 0.006}, "conduction": {"O 2s": 0.303, "O 2p": 0.046, "Al 3s": 0.075, "Ga 4s": 0.559, "Ga 4p": 0.016}}, "gap_eV": {"r²SCAN": 3.278, "HSE06": 4.406, "dielectric-dependent hybrid": 5.439, "that hybrid with spin–orbit coupling": 5.44}, "structure_before_relaxing_A": {"symbols": ["O", "O", "O", "O", "O", "O", "O", "O", "O", "O", "O", "O", "Al", "Al", "Ga", "Ga", "Ga", "Ga", "Ga", "Ga"], "cell": [[5.809, 0.0, 0.0], [-2.925066, 11.899769, 0.0], [0.0, 0.0, 2.991042]], "positions": [[0.156354, 1.963462, 0.0], [2.764431, 2.05866, 0.0], [0.04208, 5.902285, 0.0], [2.841854, 5.997484, 0.0], [0.119503, 9.841109, 0.0], [2.72758, 9.936307, 0.0], [4.304387, 0.047599, 1.495521], [1.582036, 3.891225, 1.495521], [4.190113, 3.986423, 1.495521], [-1.306179, 7.913346, 1.495521], [1.301898, 8.008545, 1.495521], [-1.420453, 11.85217, 1.495521], [2.990452, 4.045922, 0.0], [-0.106518, 7.853848, 0.0], [1.356015, 1.903963, 1.495521], [1.527919, 9.995806, 1.495521], [4.354899, 1.070979, 0.0], [-1.470965, 10.82879, 0.0], [-0.008432, 4.878905, 1.495521], [2.892366, 7.020864, 1.495521]]}, "structure_after_relaxing_A": {"symbols": ["O", "O", "O", "O", "O", "O", "O", "O", "O", "O", "O", "O", "Al", "Al", "Ga", "Ga", "Ga", "Ga", "Ga", "Ga"], "cell": [[5.809, 0.0, 0.0], [-2.925066, 11.899769, 0.0], [0.0, 0.0, 2.982012]], "positions": [[0.155898, 1.981749, 0.0], [2.794061, 2.137197, 0.0], [0.035914, 5.950538, 0.0], [2.84802, 5.949231, 0.0], [0.089873, 9.762572, 0.0], [2.728036, 9.91802, 0.0], [4.297626, 0.031885, 1.491006], [1.61184, 3.928555, 1.491006], [4.146273, 4.044425, 1.491006], [-1.262339, 7.855344, 1.491006], [1.272094, 7.971214, 1.491006], [-1.413692, 11.867884, 1.491006], [2.977465, 4.0897, 0.0], [-0.093531, 7.810069, 0.0], [1.386395, 1.920402, 1.491006], [1.497539, 9.979367, 1.491006], [4.353545, 1.100213, 0.0], [-1.469611, 10.799557, 0.0], [-0.017654, 4.879998, 1.491006], [2.901588, 7.019771, 1.491006]]}}], "superlattice": {"thicknesses_A": {"β-Al₀.₅Ga₁.₅O₃": 10.4, "β-Al₀.₅In₀.₂₅Ga₁.₂₅O₃": 10.7}, "atoms_held": [2, 5, 9, 12, 16, 19, 22, 25, 29, 32, 36, 39, 44, 47, 50, 53, 58, 61, 64, 67, 71, 74, 78, 81, 85, 88, 93, 96, 100, 103, 107, 110, 113, 116, 121, 124, 127, 130, 135, 138], "structure_before_relaxing_A": {"symbols": ["O", "O", "O", "O", "O", "O", "O", "O", "O", "O", "O", "O", "O", "O", "O", "O", "O", "O", "O", "O", "O", "O", "O", "O", "O", "O", "O", "O", "O", "O", "O", "O", "O", "O", "O", "O", "O", "O", "O", "O", "O", "O", "Al", "Al", "Al", "Al", "Al", "Al", "Al", "Ga", "Ga", "Ga", "Ga", "Ga", "Ga", "Ga", "Ga", "Ga", "Ga", "Ga", "Ga", "Ga", "Ga", "Ga", "Ga", "Ga", "Ga", "Ga", "Ga", "Ga", "O", "O", "O", "O", "O", "O", "O", "O", "O", "O", "O", "O", "O", "O", "O", "O", "O", "O", "O", "O", "O", "O", "O", "O", "O", "O", "O", "O", "O", "O", "O", "O", "O", "O", "O", "O", "O", "O", "O", "O", "O", "O", "In", "In", "In", "Ga", "Ga", "Ga", "Ga", "Al", "Al", "Al", "Al", "Al", "Al", "Al", "Ga", "Ga", "Ga", "Ga", "Ga", "Ga", "Ga", "Ga", "Ga", "Ga", "Ga", "Ga", "Ga", "Ga"], "cell": [[5.809, 0.0, 0.0], [-2.925066, 11.899769, 0.0], [0.0, 0.0, 21.128002]], "positions": [[0.155898, 1.981749, 0.0], [0.155898, 1.981749, 2.982012], [0.155898, 1.981749, 5.964024], [0.155898, 1.981749, 8.946036], [2.794061, 2.137197, 2.982012], [2.794061, 2.137197, 5.964024], [2.794061, 2.137197, 8.946036], [0.035914, 5.950538, 0.0], [0.035914, 5.950538, 2.982012], [0.035914, 5.950538, 5.964024], [0.035914, 5.950538, 8.946036], [2.84802, 5.949231, 2.982012], [2.84802, 5.949231, 5.964024], [2.84802, 5.949231, 8.946036], [0.089873, 9.762572, 0.0], [0.089873, 9.762572, 2.982012], [0.089873, 9.762572, 5.964024], [0.089873, 9.762572, 8.946036], [2.728036, 9.91802, 2.982012], [2.728036, 9.91802, 5.964024], [2.728036, 9.91802, 8.946036], [4.297626, 0.031885, 1.491006], [4.297626, 0.031885, 4.473018], [4.297626, 0.031885, 7.45503], [1.61184, 3.928555, 1.491006], [1.61184, 3.928555, 4.473018], [1.61184, 3.928555, 7.45503], [1.61184, 3.928555, 10.437042], [4.146273, 4.044425, 1.491006], [4.146273, 4.044425, 4.473018], [4.146273, 4.044425, 7.45503], [-1.262339, 7.855344, 1.491006], [-1.262339, 7.855344, 4.473018], [-1.262339, 7.855344, 7.45503], [-1.262339, 7.855344, 10.437042], [1.272094, 7.971214, 1.491006], [1.272094, 7.971214, 4.473018], [1.272094, 7.971214, 7.45503], [-1.413692, 11.867884, 1.491006], [-1.413692, 11.867884, 4.473018], [-1.413692, 11.867884, 7.45503], [-1.413692, 11.867884, 10.437042], [2.977465, 4.0897, 0.0], [2.977465, 4.0897, 2.982012], [2.977465, 4.0897, 5.964024], [2.977465, 4.0897, 8.946036], [-0.093531, 7.810069, 2.982012], [-0.093531, 7.810069, 5.964024], [-0.093531, 7.810069, 8.946036], [1.386395, 1.920402, 1.491006], [1.386395, 1.920402, 4.473018], [1.386395, 1.920402, 7.45503], [1.497539, 9.979367, 1.491006], [1.497539, 9.979367, 4.473018], [1.497539, 9.979367, 7.45503], [1.497539, 9.979367, 10.437042], [4.353545, 1.100213, 0.0], [4.353545, 1.100213, 2.982012], [4.353545, 1.100213, 5.964024], [4.353545, 1.100213, 8.946036], [-1.469611, 10.799557, 2.982012], [-1.469611, 10.799557, 5.964024], [-1.469611, 10.799557, 8.946036], [-0.017654, 4.879998, 1.491006], [-0.017654, 4.879998, 4.473018], [-0.017654, 4.879998, 7.45503], [2.901588, 7.019771, 1.491006], [2.901588, 7.019771, 4.473018], [2.901588, 7.019771, 7.45503], [2.901588, 7.019771, 10.437042], [0.168385, 1.797324, 11.964322], [0.168385, 1.797324, 15.018882], [0.168385, 1.797324, 18.073442], [2.676492, 1.885852, 11.964322], [2.676492, 1.885852, 15.018882], [2.676492, 1.885852, 18.073442], [2.676492, 1.885852, 0.0], [0.101921, 5.971237, 11.964322], [0.101921, 5.971237, 15.018882], [0.101921, 5.971237, 18.073442], [2.877726, 6.171885, 11.964322], [2.877726, 6.171885, 15.018882], [2.877726, 6.171885, 18.073442], [2.877726, 6.171885, 0.0], [0.150433, 9.895926, 11.964322], [0.150433, 9.895926, 15.018882], [0.150433, 9.895926, 18.073442], [2.669396, 9.965384, 11.964322], [2.669396, 9.965384, 15.018882], [2.669396, 9.965384, 18.073442], [2.669396, 9.965384, 0.0], [1.371706, 11.86549, 10.437042], [1.371706, 11.86549, 13.491602], [1.371706, 11.86549, 16.546162], [1.371706, 11.86549, 19.600722], [1.455451, 3.747541, 13.491602], [1.455451, 3.747541, 16.546162], [1.455451, 3.747541, 19.600722], [4.353559, 3.930125, 10.437042], [4.353559, 3.930125, 13.491602], [4.353559, 3.930125, 16.546162], [4.353559, 3.930125, 19.600722], [-1.253435, 7.993791, 13.491602], [-1.253435, 7.993791, 16.546162], [-1.253435, 7.993791, 19.600722], [1.32142, 8.135084, 10.437042], [1.32142, 8.135084, 13.491602], [1.32142, 8.135084, 16.546162], [1.32142, 8.135084, 19.600722], [-1.465268, 11.826203, 13.491602], [-1.465268, 11.826203, 16.546162], [-1.465268, 11.826203, 19.600722], [2.962208, 4.046652, 11.964322], [2.962208, 4.046652, 15.018882], [2.962208, 4.046652, 18.073442], [-0.058073, 7.921743, 11.964322], [-0.058073, 7.921743, 15.018882], [-0.058073, 7.921743, 18.073442], [-0.058073, 7.921743, 0.0], [1.294874, 1.770727, 10.437042], [1.294874, 1.770727, 13.491602], [1.294874, 1.770727, 16.546162], [1.294874, 1.770727, 19.600722], [1.508386, 10.041201, 13.491602], [1.508386, 10.041201, 16.546162], [1.508386, 10.041201, 19.600722], [4.322955, 0.992035, 11.964322], [4.322955, 0.992035, 15.018882], [4.322955, 0.992035, 18.073442], [-1.496774, 10.805532, 11.964322], [-1.496774, 10.805532, 15.018882], [-1.496774, 10.805532, 18.073442], [-1.496774, 10.805532, 0.0], [0.034747, 4.939457, 10.437042], [0.034747, 4.939457, 13.491602], [0.034747, 4.939457, 16.546162], [0.034747, 4.939457, 19.600722], [2.918167, 7.19427, 13.491602], [2.918167, 7.19427, 16.546162], [2.918167, 7.19427, 19.600722]]}, "structure_after_relaxing_A": {"symbols": ["O", "O", "O", "O", "O", "O", "O", "O", "O", "O", "O", "O", "O", "O", "O", "O", "O", "O", "O", "O", "O", "O", "O", "O", "O", "O", "O", "O", "O", "O", "O", "O", "O", "O", "O", "O", "O", "O", "O", "O", "O", "O", "Al", "Al", "Al", "Al", "Al", "Al", "Al", "Ga", "Ga", "Ga", "Ga", "Ga", "Ga", "Ga", "Ga", "Ga", "Ga", "Ga", "Ga", "Ga", "Ga", "Ga", "Ga", "Ga", "Ga", "Ga", "Ga", "Ga", "O", "O", "O", "O", "O", "O", "O", "O", "O", "O", "O", "O", "O", "O", "O", "O", "O", "O", "O", "O", "O", "O", "O", "O", "O", "O", "O", "O", "O", "O", "O", "O", "O", "O", "O", "O", "O", "O", "O", "O", "O", "O", "In", "In", "In", "Ga", "Ga", "Ga", "Ga", "Al", "Al", "Al", "Al", "Al", "Al", "Al", "Ga", "Ga", "Ga", "Ga", "Ga", "Ga", "Ga", "Ga", "Ga", "Ga", "Ga", "Ga", "Ga", "Ga"], "cell": [[5.809, 0.0, 0.0], [-2.925066, 11.899769, 0.0], [0.0, 0.0, 21.128002]], "positions": [[0.179623, 1.880052, -0.093827], [0.159264, 1.972014, 2.960481], [0.155898, 1.981749, 5.964024], [0.193597, 1.893471, 9.013295], [2.788155, 2.128269, 2.972708], [2.794061, 2.137197, 5.964024], [2.769505, 2.092863, 8.984753], [0.058881, 5.941334, -0.002238], [0.034176, 5.951311, 2.975795], [0.035914, 5.950538, 5.964024], [0.058691, 5.991024, 8.92912], [2.834281, 5.936239, 2.982206], [2.84802, 5.949231, 5.964024], [2.840214, 5.943938, 8.965743], [0.123425, 9.845803, -0.068543], [0.093217, 9.768248, 2.976782], [0.089873, 9.762572, 5.964024], [0.096901, 9.786886, 8.938712], [2.722043, 9.938109, 2.968185], [2.728036, 9.91802, 5.964024], [2.731994, 9.927866, 8.968728], [4.299594, 0.041698, 1.468246], [4.297626, 0.031885, 4.473018], [4.306061, 0.043125, 7.462715], [1.598559, 3.904811, 1.477536], [1.61184, 3.928555, 4.473018], [1.605888, 3.918326, 7.451104], [1.534777, 3.817083, 10.322256], [4.13226, 4.036553, 1.514041], [4.146273, 4.044425, 4.473018], [4.148512, 4.03873, 7.424845], [-1.302489, 7.880017, 1.540071], [-1.262339, 7.855344, 4.473018], [-1.266939, 7.857868, 7.445339], [-1.265251, 7.916492, 10.381717], [1.293228, 7.999998, 1.519642], [1.272094, 7.971214, 4.473018], [1.277471, 7.981252, 7.45109], [-1.420313, 11.84357, 1.467901], [-1.413692, 11.867884, 4.473018], [-1.410324, 11.857127, 7.457325], [-1.435625, 11.868937, 10.464909], [2.954708, 4.045298, 0.047903], [2.97011, 4.07115, 2.998234], [2.977465, 4.0897, 5.964024], [2.960866, 4.052304, 8.880044], [-0.089713, 7.824617, 2.99533], [-0.093531, 7.810069, 5.964024], [-0.078468, 7.853382, 8.915538], [1.366383, 1.881387, 1.444423], [1.386395, 1.920402, 4.473018], [1.374273, 1.892009, 7.478606], [1.520611, 10.004885, 1.450823], [1.497539, 9.979367, 4.473018], [1.504403, 9.998955, 7.466107], [1.520539, 10.010329, 10.485094], [4.341304, 1.068245, -0.059034], [4.351105, 1.093567, 2.970919], [4.353545, 1.100213, 5.964024], [4.352533, 1.096534, 8.971753], [-1.465244, 10.799281, 2.975537], [-1.469611, 10.799557, 5.964024], [-1.465864, 10.810856, 8.96696], [-0.029695, 4.869304, 1.492604], [-0.017654, 4.879998, 4.473018], [-0.021182, 4.888373, 7.456474], [2.886882, 6.995498, 1.484717], [2.901588, 7.019771, 4.473018], [2.899609, 7.015993, 7.460521], [2.907508, 7.090341, 10.412931], [0.183073, 1.85964, 11.975542], [0.168385, 1.797324, 15.018882], [0.168173, 1.845599, 18.072562], [2.692677, 1.918327, 11.968739], [2.676492, 1.885852, 15.018882], [2.687326, 1.904244, 18.069368], [2.76467, 2.082446, -0.063168], [0.058733, 5.911679, 11.943877], [0.101921, 5.971237, 15.018882], [0.055505, 5.91528, 18.105465], [2.861845, 6.166427, 11.992009], [2.877726, 6.171885, 15.018882], [2.850156, 6.149177, 18.044286], [2.837178, 5.953674, -0.043615], [0.128894, 9.861149, 12.003456], [0.150433, 9.895926, 15.018882], [0.142944, 9.878729, 18.082669], [2.706878, 9.946857, 12.041412], [2.669396, 9.965384, 15.018882], [2.668664, 9.980784, 18.058181], [2.699574, 9.948151, -0.103687], [1.370147, 11.919029, 10.45721], [1.37332, 11.866156, 13.49034], [1.371706, 11.86549, 16.546162], [1.367791, 11.868662, 19.591355], [1.475436, 3.756166, 13.476548], [1.455451, 3.747541, 16.546162], [1.528925, 3.80374, 19.715714], [4.241417, 3.994691, 10.23075], [4.348393, 3.915196, 13.469442], [4.353559, 3.930125, 16.546162], [4.222424, 3.989601, 19.809136], [-1.249695, 7.97371, 13.487538], [-1.253435, 7.993791, 16.546162], [-1.296035, 7.930024, 19.604621], [1.28732, 8.025028, 10.402417], [1.310151, 8.122635, 13.494508], [1.32142, 8.135084, 16.546162], [1.316552, 8.086551, 19.588821], [-1.457084, 11.852106, 13.503652], [-1.465268, 11.826203, 16.546162], [-1.436105, 11.877584, 19.580512], [2.991677, 4.073027, 11.903416], [2.962208, 4.046652, 15.018882], [2.986498, 4.053734, 18.122699], [-0.089053, 7.866967, 11.937475], [-0.058073, 7.921743, 15.018882], [-0.073507, 7.879487, 18.092349], [-0.104783, 7.858682, 0.005833], [1.357531, 1.843056, 10.481075], [1.309841, 1.801875, 13.508242], [1.294874, 1.770727, 16.546162], [1.34699, 1.838452, 19.569066], [1.499231, 10.02697, 13.513444], [1.508386, 10.041201, 16.546162], [1.497571, 10.013411, 19.560228], [4.346973, 1.026895, 11.990637], [4.322955, 0.992035, 15.018882], [4.33723, 0.995382, 18.068036], [-1.481594, 10.827605, 11.986467], [-1.496774, 10.805532, 15.018882], [-1.492715, 10.810107, 18.075685], [-1.486369, 10.814374, -0.054473], [0.012657, 4.89493, 10.393725], [0.036721, 4.924363, 13.495377], [0.034747, 4.939457, 16.546162], [0.001979, 4.872297, 19.644298], [2.91179, 7.199575, 13.500037], [2.918167, 7.19427, 16.546162], [2.887282, 7.084508, 19.620275]]}}, "run_times": ["r²SCAN relaxation of a strained layer in the DFT code, 2 runs (20 atoms): 44 to 96 s each on 16 vCPUs (AMD EPYC, Intel Xeon).", "r²SCAN bands and permittivity of a strained layer in the DFT code, 2 runs (20 atoms): 293 to 376 s each on 16 vCPUs (AMD EPYC).", "r²SCAN, HSE06, dielectric-dependent hybrid and spin–orbit levels of a strained layer in the DFT code, 2 runs (20 atoms): 68 to 109 s each on 16 vCPUs (AMD EPYC).", "r²SCAN relaxation of the superlattice (140 atoms): 109 s on 16 vCPUs (AMD EPYC)."]}